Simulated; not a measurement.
{"formula": "SrPb2S3", "space_group": "Immm", "property": "band gap", "method": {"name": "HSE06, without phonons or spin–orbit coupling, but for the values that name the coupling", "program": "dft", "known_error": "In our tests on 56 compounds of Tl, Pb or Bi, HSE06 without spin–orbit coupling missed the measured gap by 0.5 eV on average, and was usually too wide."}, "notes": ["HSE06's band edges were sought on its k-mesh, at points where the ground state's bands lie at or near their edges, and where its own levels pointed to a narrower gap. So a place that symmetry doesn't fix is usually taken from those bands, and is only rough.", "The change that spin–orbit coupling makes to the gap is from HSE06 made self-consistent with it.", "In our tests on 16 gaps under 4 eV, HSE06 with the coupling was 0.2 eV narrower than measured on average, and it can be 1 eV narrower in an ionic crystal.", "Coordinates of k are in the reciprocal axes of the conventional cell."], "values": {"band_gap_eV": 1.97, "gap_type": "indirect", "valence_top_at": "near k = (0, 0.57, 0)", "conduction_bottom_at": "zone-boundary point k = (0.5, 0.5, 0)", "least_direct_gap_eV": 2.08, "least_direct_gap_at": "near k = (0, 0.57, 0)", "band_gap_with_spin_orbit_eV": 1.35, "gap_type_with_spin_orbit": "direct, or nearly so", "least_direct_gap_with_spin_orbit_eV": 1.35}, "structure": {"cell": {"a": 4.223, "b": 5.963, "c": 12.685}, "sites": [["Sr", "2a", 0, 0, 0], ["Pb", "4i", 0, 0, 0.3332], ["S", "2d", 0.5, 0, 0.5], ["S", "4j", 0.5, 0, 0.1661]], "relaxed_in": "r²SCAN+rVV10", "starting_structure": "a calculated one from the Alexandria database"}, "ground_state": {"method": "r²SCAN+rVV10", "program": "dft", "energy_above_hull_meV_per_atom": 9, "band_gap_eV": 1.7, "band_gap_with_spin_orbit_eV": 1.08, "magnetic_order": "none"}, "run_times": {"this_property": ["HSE06 single point with band energies, 2 runs (6 atoms): 8 s (32 k-points, bands at 1 k-point) and 13 s (72 k-points, bands at 4 k-points) on 16 vCPUs (AMD EPYC).", "HSE06+SOC single point with band energies (6 atoms, 32 k-points, bands at 1 k-point): 28 s on 16 vCPUs (AMD EPYC).", "Together these used 13 vCPU-minutes."]}}